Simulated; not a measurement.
{"formula": "Ba8SrGa2", "space_group": "C2/m", "property": "magnetic ground state among collinear orders", "method": {"name": "r²SCAN", "program": "dft", "known_error": "On metals with no moment on V to Ni or in an f shell in our tests, it told rightly whether a magnet has a net moment or is an antiferromagnet in 4 of 7, gave moments to 7 of 18 that have no magnetic order, and made weak magnets' moments several times too large. Its competing phases and elements may have used any of our builds. Put on one zero, their energies agreed within 0.13 meV per atom in nine of ten, but about one magnetic run in fifty ended in another state."}, "notes": ["The moments are spins alone, and a site's is that within a sphere whose radius is about 0.4 of its atom's shortest bond.", "A label such as Ba1 counts that element's sites, in the structure's order."], "caution": "Some of these results are doubtful; see the notes after them.", "structure": {"cell": {"a": 22.386, "b": 5.549, "c": 9.892, "beta": 113.28}, "sites": [["Ba", "4i", 0.1117, 0, 0.4934], ["Ba", "4i", 0.187, 0, 0.9724], ["Ba", "4i", 0.3069, 0, 0.6972], ["Ba", "4i", 0.4442, 0, 0.2634], ["Sr", "2a", 0, 0, 0], ["Ga", "4i", 0.3031, 0, 0.3134]], "relaxed_in": "r²SCAN", "starting_structure": "a calculated one from the Alexandria database"}, "values": {"magnetic_order": "ferromagnetic", "kind_of_order_is_decided_in_this_method": false, "net_moment_μB_per_formula_unit": 1.62, "magnetisation_T": 0.033, "site_moments_μB": {"Ba1": -0.05, "Ba2": 0.13, "Ba4": 0.07, "Sr": 0.08, "Ga": 0.11}, "spin_polarisation_at_fermi_level_percent": -21}, "ground_state": {"method": "r²SCAN", "program": "dft", "energy_above_hull_meV_per_atom": 41}, "notes_on_the_results": {"notes": ["By their coarse meshes of k-points, the list's energies can be several meV off.", "The polarisation is averaged over about 0.1 eV, and is negative since it favours the minority spin.", "The magnetic order is undecided, since a rougher run with opposed spins, which are slight within the atomic spheres, ended near or below parallel spins and wasn't followed up. The values are for the lowest of the other states. DFT often gives a metal weak moments that the real one lacks, so this one's may not be real.", "No state is clearly lower than this one, of those found from seven collinear starts. The list's distances and energies, per magnetic atom, are from rougher runs with fewer k-points, on the structure relaxed from parallel spins. With the two compared states relaxed and with the full k-points, the best other state lies 14.0 meV per magnetic atom higher. One rougher run, whose opposed spins are slight within the atomic spheres, ended 1.9 meV per magnetic atom below parallel spins, and isn't counted among the other states. So parallel spins may lead by less or not at all. The atoms that count as magnetic here are half of the Ba, all of the Sr and all of the Ga."]}}